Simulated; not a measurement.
{"formula": "Au2S", "space_group": "Pn-3m", "property": "core-level binding energy in X-ray photoemission", "of": {"line": "S 2p3/2"}, "method": {"name": "HSE06 without the valence electrons' spin–orbit coupling, with a core electron taken out of one atom in a supercell of 24 atoms, and the valence electrons relaxed (ΔSCF)", "program": "dft", "known_error": "In our tests without moments, this calculation in HSE06 missed 25 measured lines of B to Ti by 0.45 eV on average, mostly on the low side."}, "notes": ["The hole leaves the supercell charged. The DFT code adds 0.37 eV for its periodic images, with the electrons' permittivity of 6.8 that it gives in r²SCAN.", "Counted from the valence band's top, an energy tells as much of that top as of the atom's charge, and a spectrum that is counted from the Fermi level would lie higher.", "The energies are the calculation's own, with no measured line to set their scale. In the supercell, the DFT code's search for a lower state of the electrons was off. Satellites, vibrations and surfaces are left out.", "The remaining notes are on the crystal's structure and ground state.", "The gap in r²SCAN is typically 20 to 30% too narrow, by our tests.", "With spin–orbit coupling a gap in r²SCAN is usually too narrow, so it needn't be nearer the real one than the gap without."], "caution": "The crystal's structure or ground state is in some doubt; see the notes after the results.", "structure": {"origin_choice": 2, "cell": {"a": 5.279}, "sites": [["Au", "4b", 0, 0, 0], ["S", "2a", 0.25, 0.25, 0.25]], "relaxed_in": "r²SCAN", "starting_structure": "a measured one from the Crystallography Open Database"}, "values": {"binding_energy_from_the_valence_band_top_eV": 161.46, "counted_from": "the valence band's top"}, "ground_state": {"method": "r²SCAN", "program": "dft", "energy_above_hull_meV_per_atom": 0, "magnetic_order": "none"}, "notes_on_the_results": {"notes": ["The same calculation in plain r²SCAN gives 163.91 eV. Part of that difference is the core's own, and alike in all of the element's crystals.", "The remaining notes are on the crystal's structure and ground state.", "Its volume ends 16% larger than in the measured structure from which it began, which is beyond the usual error."]}, "run_times": {"this_property": ["HSE06 single point (6 atoms, 32 k-points): 12 s on 16 vCPUs (AMD EPYC).", "r²SCAN DFPT permittivity and Born charges with their ground state (6 atoms, 128 k-points, 128-point k-mesh for the field's response in a reduced basis): 41 s on 4 vCPUs (AMD EPYC).", "pydefect, image-charge correction: 2 s on 4 vCPUs (AMD EPYC).", "HSE06 ΔSCF core-level binding energy from a ground state and a spin-polarised core-hole run (24 atoms, 2×2×2 k-mesh): 7.1 min on 16 vCPUs (Intel Xeon).", "r²SCAN single point (6 atoms, 32 k-points): 1 s on 4 vCPUs (AMD EPYC).", "r²SCAN ΔSCF core-level binding energy from a ground state and a spin-polarised core-hole run (24 atoms, 2×2×2 k-mesh): 9 s on 16 vCPUs (AMD EPYC).", "Together these used 2.0 vCPU-hours."]}}